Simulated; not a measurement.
{"formula": "MgFe3C", "space_group": "R-3m", "property": "relaxed structure and formation energy", "method": {"name": "r²SCAN", "program": "dft", "known_error": "On magnetic metals in our tests, it missed measured formation enthalpies by 0.08 eV per atom and volumes by 2% on average. Its competing phases and elements may have used any of our builds. Put on one zero, their energies agreed within 0.13 meV per atom in nine of ten, but about one magnetic run in fifty ended in another state."}, "notes": ["A learned potential took the relaxation's first steps, and DFT finished it. No distortion of lower symmetry was looked for, except any that an order of spins or orbitals brings, so the crystal may be unstable against one.", "The hull is built from a list of measured and predicted phases of these elements, in the same method. Most of those were relaxed by a learned potential and then loosely by DFT, which in a few left the potential's cell as it was.", "In our tests the cohesive energies of 22 transition metals missed by 0.4 eV per atom on average, and a compound carries its elements' errors in proportion.", "The states at the Fermi level are averaged over about 0.1 eV.", "r²SCAN puts the magnetic metals Cr, Fe and Co too low in energy beside many of their compounds, so one that has been made can seem unstable, most of all where that element is among its competing phases. In our tests, the formation energies of CoSb, Co₂P, Zr₂Co, HfCo₂, FeGe, FeSi and Cr₃Si lay about 0.1 to 0.2 eV per atom above measured ones, but those of Pt's alloys with Cr or Fe (CrPt₃, FePt, FePt₃ and Fe₃Pt) lay about as far below.", "r²SCAN can give a metal moments that are too large, or that the real one lacks, and can choose the wrong order."], "values": {"formation_energy_eV_per_atom": 0.127, "energy_above_hull_meV_per_atom": 127, "cohesive_energy_eV_per_atom": 4.54, "band_gap_eV": 0.0, "states_at_fermi_level_per_eV_per_atom": 0.32, "unenhanced_sommerfeld_coefficient_mJ_per_K2_per_mol_of_atoms": 0.75, "density_g_per_cm3": 5.7, "volume_Å3_per_atom": 11.88, "magnetic_order": "antiferromagnetic", "kind_of_order_is_decided_in_this_method": true, "net_moment_μB_per_formula_unit": 0.0, "dimensions_of_bonding": 3, "is_polar": false, "nearest_neighbours_Å": {"Fe–C": 1.95, "Mg–Fe": 2.7}, "neighbours": {"Mg": "12 Fe (6 at 2.70 and 6 at 2.83 Å) [cuboctahedron]", "Fe": "2 C at 1.95 Å (180° apart), 8 Fe (4 at 2.70 and 4 at 2.83 Å) and 4 Mg (2 at 2.70 and 2 at 2.83 Å)", "C": "6 Fe at 1.95 Å [CFe₆ octahedron]"}, "shortest_distances_of_other_pairs_Å": {"Mg–Mg": 3.91}, "lowest_mixture_of_other_formulas": [{"formula": "Fe", "share_of_atoms": 0.6}, {"formula": "C", "share_of_atoms": 0.2}, {"formula": "Mg", "share_of_atoms": 0.2}], "energy_above_that_mixture_meV_per_atom": 127}, "structure": {"cell": {"a": 5.391, "c": 7.082}, "sites": [["Mg", "3a", 0, 0, 0], ["Fe", "9e", 0.5, 0, 0], ["C", "3b", 0, 0, 0.5]], "relaxed_in": "r²SCAN", "before_relaxation": {"source": "a calculated one, made by putting other elements into a structure from the Materials Project or the Crystallography Open Database and relaxing it with the learned potential PET-OMat", "space_group": "Pm-3m", "cell": {"a": 3.81}, "sites": [["Mg", "1a", 0, 0, 0], ["Fe", "3c", 0, 0.5, 0.5], ["C", "1b", 0.5, 0.5, 0.5]]}}, "notes_on_the_results": {"notes": ["The crystal's relaxation began in space group Pm-3m with 5 atoms in the primitive cell, and didn't keep that symmetry.", "The formation energy is relative to hcp Mg, ferromagnetic bcc Fe and graphite.", "No other structure of this formula was found to lie lower."]}, "run_times": {"relaxation_and_ground_state": ["r²SCAN single point, 15 runs: from 5 s (5 atoms, 9×9×9 k-mesh, light settings) to 24 s (10 atoms, 432 k-points, spin-polarised, light settings) on 4 vCPUs (AMD EPYC), summing to 2.6 min.", "r²SCAN single point (10 atoms, 9×9×9 k-mesh, spin-polarised): 8 s on 16 vCPUs (AMD EPYC).", "r²SCAN relaxation (5 atoms, 686 k-points, spin-polarised, 6 steps): 13 s on 4 vCPUs (AMD EPYC).", "r²SCAN relaxation (10 atoms, 7×7×7 k-mesh, spin-polarised, 6 steps): 10 s on 16 vCPUs (AMD EPYC).", "r²SCAN single point, 2 runs (spin-polarised, light settings): 20 s (5 atoms, 9×9×9 k-mesh) and 27 s (10 atoms, 216 k-points) on 4 vCPUs (AMD EPYC).", "r²SCAN single point with band energies (10 atoms, 9×9×9 k-mesh, bands at 189 k-points, spin-polarised): 13 s on 16 vCPUs (AMD EPYC).", "Together these used 23 vCPU-minutes."]}}